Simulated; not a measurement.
{"formula": "SrZr0.875Hf0.125O3", "space_group": "Pnma", "property": "random alloy", "of": {"alloy": "SrZr1-xHfxO3", "x": 0.125}, "method": {"name": "r²SCAN on a special quasirandom cell of 120 atoms, at 0 K and without the entropy of mixing; the gap is HSE06's without spin–orbit coupling, self-consistent on one k-point, plus what a dense mesh adds in the end members, and with degenerate band edges averaged", "program": "The DFT code, and icet 4.0 for the arrangement", "known_error": "In our tests on crystals other than halides to which it gave 4 to 6 eV, HSE06 missed 14 measured band gaps by 0.4 eV on average, nearly always too narrow, and 28 edges of absorption by as much, either way."}, "notes": ["In our tests two codes' mixing energies differed by up to 1.3 meV per atom, which here would be 0.06 eV in the interaction parameter.", "The cell holds only 3 Hf atoms, so it is a rough stand-in for a random alloy, above all for the bowing.", "The distances are means over each shared site's 6 nearest atoms.", "The formation energy is relative to fcc Sr (ferromagnetic in r²SCAN, unlike the real metal; the moments lower that metal by about 8 meV per Sr atom), ω-Zr (lower in r²SCAN than its usual form), hcp Hf and O₂ molecules.", "Coordinates of k are in the reciprocal axes of the conventional cell."], "caution": "Some of these results are doubtful; see the notes after them.", "structure": {"cell": {"a": 5.835, "b": 8.203, "c": 5.791}, "sites": [["Sr", "4c", 0.0299, 0.25, 0.4934], [{"Zr": 0.875, "Hf": 0.125}, "4a", 0, 0, 0], ["O", "4c", 0.4818, 0.25, 0.5738], ["O", "8d", 0.215, 0.5389, 0.7149]], "relaxed_in": "r²SCAN", "starting_structure": "one between the relaxed SrZrO3 and SrHfO3, both begun in the structure of SrZrO3, which is a measured one from the Crystallography Open Database"}, "values": {"band_gap_eV": 5.36, "band_gap_with_spin_orbit_eV": 5.35, "gap_type": null, "valence_top_at": "near k = (0.5, 0.03, 0.5)", "conduction_bottom_at": "Γ", "least_direct_gap_eV": 5.39, "bowing_at_this_x_eV": 0.18, "end_members_gaps_in_this_structure_eV": {"SrZrO3": 5.31, "SrHfO3": 5.86}, "mixing_energy_meV_per_atom": 0.1, "interaction_parameter_eV_per_shared_site": 0.005, "formation_energy_eV_per_atom": -3.6, "density_g_per_cm3": 5.7, "volume_Å3_per_atom": 13.86, "volume_above_vegards_law_percent": 0.0, "mean_nearest_neighbour_distances_Å": {"Zr–O": 2.1, "Hf–O": 2.09}}, "ground_state": {"method": "r²SCAN", "program": "dft", "energy_above_hull_meV_per_atom": 0}, "notes_on_the_results": {"notes": ["The direct and indirect gaps are too close to tell which is the smaller.", "The structure is the supercell's average, in SrZrO3's symmetry, and the atoms lie up to 0.02 Å from its sites. A learned potential took the relaxation's first steps, and DFT finished it."]}, "run_times": {"this_property": ["r²SCAN single point, 2 runs (20 atoms): 14 s (150 k-points) and 18 s (36 k-points, spin-polarised) on 4 vCPUs.", "r²SCAN relaxation (20 atoms, 36 k-points, 4 steps): 3 s on one H100 GPU.", "r²SCAN single point with band energies, 6 runs: from 7 s (20 atoms, 6 k-points, bands at 3 k-points) to 3.7 min (120 atoms, 1 k-point, bands at 4 k-points) on 4 vCPUs, summing to 4.8 min.", "The learned potential PET-MAD, first guess at the structure, which DFT may not use (20 atoms): 17 s on 4 vCPUs (AMD EPYC).", "r²SCAN single point, 4 runs (20 atoms): from 23 s (48 k-points) to 35 s (150 k-points) on 4 vCPUs (Intel Xeon), summing to 1.9 min.", "r²SCAN relaxation (20 atoms, 36 k-points, 4 steps): 23 s on 4 vCPUs (Intel Xeon).", "r²SCAN relaxation (120 atoms, 2×2×2 k-mesh, 4 steps): 2.3 min on 16 vCPUs (Intel Xeon).", "r²SCAN single point with band energies (20 atoms, 36 k-points, bands at 72 k-points): 11 s on 16 vCPUs (Intel Xeon).", "r²SCAN single point with band energies (20 atoms, 36 k-points, bands at 15 k-points): 23 s on 4 vCPUs (Intel Xeon).", "The learned potential PET-MAD, relaxations of the shaken end members, with the choice of their supercell (120 atoms): 60 s on 4 vCPUs (AMD EPYC).", "HSE06 single point with band energies, 4 runs (20 atoms, bands at 3 k-points): from 18 s (24 k-points) to 72 s (6 k-points) on 16 vCPUs (Intel Xeon), summing to 3.2 min.", "icet and the learned potential PET-MAD, search for a special quasirandom structure, and its relaxation to start DFT from (120 atoms): 40 s on 4 vCPUs (AMD EPYC).", "r²SCAN+SOC single point with band energies, 2 runs (20 atoms, 6 k-points, bands at 3 k-points): 20 to 25 s each on 4 vCPUs (Intel Xeon).", "r²SCAN+SOC single point with band energies (120 atoms, 1 k-point, bands at 2 k-points): 2.7 min on 16 vCPUs (Intel Xeon).", "HSE06 single point with unfolded bands, 2 runs (120 atoms, 1 k-point): 40 min (bands at 2 k-points) and 56 min (bands at 1 k-point) on 16 vCPUs (Intel Xeon).", "Together these used 29 vCPU-hours and 3 s of an H100.", "Its runs, timed or not, include those on its pure end members."]}}